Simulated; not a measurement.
{"formula": "CsTlSbF5", "space_group": "Cmcm", "property": "orbital make-up of the electronic states", "method": {"name": "r²SCAN, with Löwdin's projections of the states", "program": "our DFT code", "known_error": "In our tests on 61 crystals, our DFT code and VASP agreed within 0.05 eV on a centre and 1 point on a share nine times in ten, but another choice of orbitals often changes a share by 10 to 60% of itself, and typically moves a centre by 0.1 eV, or by 0.3 for an early metal's d and 0.7 for a metal's p."}, "notes": ["Our DFT code projects the states on free atoms' orbitals, made orthogonal by Löwdin's method, and our own script averages over energy, so counts and shares are approximate.", "A shell's centre is the mean energy of the middle 80% of its filled states, over all its element's atoms, and its marks are the means around their 10% and 90% points. Its count includes its share of the bonds, so a formally empty shell has one too.", "What a shell has below the lowest energy that is counted, as in the 2s bands of N, O and F, is left out, so its count can be short.", "Energies are from the valence-band top, and states are counted down to −12 eV, or −17 for Cs 5p, Tl 6s and Sb 5s. A shell may have gaps between its marks, so its centre is a mean and needn't be a level. Weight in a distant band can pull a mark far out, and the centre too.", "The shares of the highest filled and the lowest empty state are means over any states that are degenerate with them. Those within 0.3 eV can differ, since a flatter band nearby can outweigh that state.", "The rest of the states lies in shells that aren't named, such as most elements' outer s, or in no orbital, as between the atoms. Most metals' empty p shells aren't projected on, so their neighbours' counts and shares take in part of that weight.", "The empty d shell of Cs isn't projected on, so the other atoms' shares take in part of that weight.", "These states are calculated without spin–orbit coupling, which would split Cs 5p, Sb 5p and Tl 6p.", "The remaining notes are on the crystal's structure and ground state.", "Without spin–orbit coupling, the gap in r²SCAN of a halide of Tl or Pb is typically about 10% too narrow.", "With spin–orbit coupling a gap in r²SCAN is usually too narrow, so it needn't be nearer the real one than the gap without."], "values": {"filled_shells": {"Cs 5p": {"electrons_per_atom": 5.9, "centre_eV": -6.36, "lower_mark_eV": -6.8, "upper_mark_eV": -4.7}, "Tl 6s": {"electrons_per_atom": 1.9, "centre_eV": -2.57, "lower_mark_eV": -4.7, "upper_mark_eV": -1.2}, "Tl 6p": {"electrons_per_atom": 0.4, "centre_eV": -3.27, "lower_mark_eV": -5.6, "upper_mark_eV": -0.7}, "Sb 5s": {"electrons_per_atom": 1.5, "centre_eV": -5.33, "lower_mark_eV": -8.4, "upper_mark_eV": -0.1}, "Sb 5p": {"electrons_per_atom": 1.3, "centre_eV": -3.59, "lower_mark_eV": -5.3, "upper_mark_eV": -0.1}, "F 2p": {"electrons_per_atom": 5.6, "centre_eV": -3.25, "lower_mark_eV": -5.3, "upper_mark_eV": -2.0}}, "shares_within_0.3_eV_of_the_valence_band_top_percent": {"F 2p": 48, "Sb 5s": 27, "Sb 5p": 17, "Tl 6s": 3, "Tl 6p": 2, "the rest": 3}, "shares_within_0.3_eV_of_the_conduction_band_bottom_percent": {"Tl 6p": 53, "Sb 5p": 18, "F 2p": 8, "Sb 5s": 2, "Tl 6s": 1, "the rest": 18}, "shares_of_the_highest_filled_state_percent": {"F 2p": 50, "Sb 5s": 21, "Sb 5p": 13, "Tl 6s": 12, "the rest": 3}, "shares_of_the_lowest_empty_state_percent": {"Tl 6p": 59, "Sb 5p": 14, "F 2p": 5, "Sb 5s": 1, "the rest": 20}}, "structure": {"cell": {"a": 6.412, "b": 14.179, "c": 7.207}, "sites": [["Cs", "4c", 0, 0.0586, 0.25], ["Tl", "4c", 0, 0.7485, 0.25], ["Sb", "4c", 0, 0.4035, 0.25], ["F", "4c", 0, 0.2657, 0.25], ["F", "16h", 0.2333, 0.3765, 0.0552]], "relaxed_in": "r²SCAN", "starting_structure": "a calculated one, made by putting other elements into a structure from the Materials Project or the Crystallography Open Database and relaxing it with the learned potential PET-OMat"}, "ground_state": {"method": "r²SCAN", "program": "our DFT code", "energy_above_hull_meV_per_atom": 16, "magnetic_order": "none"}, "notes_on_the_results": {"notes": ["The highest energy at which Cs 5p holds most of the states is −5.83 eV, and the next band begins 0.80 eV above that."]}, "run_times": {"this_property": ["Our DFT code, r²SCAN single point with density of states (16 atoms, 100 k-points, 800-point k-mesh for the density of states): 16 s on 16 vCPUs (AMD EPYC)."]}}